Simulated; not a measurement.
{"series": "Ions by the loss of OPh from MCl2(OPh), in the gas", "what_changes": "the central atom, M", "about": "These values are gathered from the members' own records, and the series may have further members that aren't given here. A pair of members is compared in the methods that have both. The methods disagree on it if two put it in opposite orders, each by more than any stated margin, and it's otherwise too close to tell if one is within that margin. Signs are counted likewise. A percentage is null where the mean size is within the margin. Agreement between methods doesn't show that they're right.", "quantities": [{"quantity": "the threshold at 0 K of dissociative attachment, with the electron on what is lost, in eV", "methods_and_checks": ["A threshold is the least energy that an electron has to bring for the parts at rest, with no barrier or resonance calculated, and a negative one means that the step gives out energy. Single points in PySCF, in a triple-zeta basis with diffuse functions (quadruple zeta for CCSD(T)), on ωB97X-D3(BJ) structures, with a shared spin–orbit shift and, unless the value is vertical, zero-point energy. A member may never have been made. Each ion has the lowest form that any start reached. Other isomers weren't searched for, and may lie lower. Thresholds of attachment aren't checked against measurements."], "members": [{"member": "e⁻ + BCl2(OPh) → BCl2 + OPh⁻", "ωB97M-V": 2.8, "PBE0-D3(BJ)": 2.58, "r²SCAN-D4": 2.42, "B2GP-PLYP-D3(BJ)": 2.69, "CCSD(T)": 2.72}, {"member": "e⁻ + AlCl2(OPh) → AlCl2 + OPh⁻", "ωB97M-V": 1.94, "PBE0-D3(BJ)": 1.71, "r²SCAN-D4": 1.68, "B2GP-PLYP-D3(BJ)": 1.89, "CCSD(T)": 1.94}, {"member": "e⁻ + GaCl2(OPh) → GaCl2 + OPh⁻", "ωB97M-V": 0.68, "PBE0-D3(BJ)": 0.59, "r²SCAN-D4": 0.55, "B2GP-PLYP-D3(BJ)": 0.77}, {"member": "e⁻ + InCl2(OPh) → InCl2 + OPh⁻", "ωB97M-V": 0.02, "PBE0-D3(BJ)": -0.1, "r²SCAN-D4": -0.14, "B2GP-PLYP-D3(BJ)": 0.02}], "agreement": {"margin": 0.05, "all methods": {"on_each_member's_sign": {"agree": 3, "disagree": 0, "too_close_to_tell": 1}, "on_each_pair's_order": {"agree": 6, "disagree": 0}}, "PBE0-D3(BJ) against ωB97M-V": {"on_each_member's_sign": {"agree": 3, "disagree": 0, "too_close_to_tell": 1}, "on_each_pair's_order": {"agree": 6, "disagree": 0}, "mean_difference": -0.165, "mean_absolute_difference_as_percent_of_the_mean_size": 12.1, "mean_absolute_difference_in_changes_between_members_as_percent_of_their_mean_size": 5.4}, "r²SCAN-D4 against ωB97M-V": {"on_each_member's_sign": {"agree": 3, "disagree": 0, "too_close_to_tell": 1}, "on_each_pair's_order": {"agree": 6, "disagree": 0}, "mean_difference": -0.232, "mean_absolute_difference_as_percent_of_the_mean_size": 17.1, "mean_absolute_difference_in_changes_between_members_as_percent_of_their_mean_size": 8.9}, "B2GP-PLYP-D3(BJ) against ωB97M-V": {"on_each_member's_sign": {"agree": 3, "disagree": 0, "too_close_to_tell": 1}, "on_each_pair's_order": {"agree": 6, "disagree": 0}, "mean_difference": -0.0175, "mean_absolute_difference_as_percent_of_the_mean_size": 4.6, "mean_absolute_difference_in_changes_between_members_as_percent_of_their_mean_size": 6.8}, "CCSD(T) against ωB97M-V": {"on_each_member's_sign": {"agree": 2, "disagree": 0}, "on_each_pair's_order": {"agree": 1, "disagree": 0}, "mean_difference": -0.04, "mean_absolute_difference_as_percent_of_the_mean_size": 1.7, "mean_absolute_difference_in_changes_between_members_as_percent_of_their_mean_size": 9.3}}}, {"quantity": "the threshold at 0 K of dissociative ionisation, in eV", "methods_and_checks": ["A threshold is the least energy that an electron has to bring for the parts at rest, with no barrier or resonance calculated, and a negative one means that the step gives out energy. Single points in PySCF, in a triple-zeta basis with diffuse functions (quadruple zeta for CCSD(T)), on ωB97X-D3(BJ) structures, with a shared spin–orbit shift and, unless the value is vertical, zero-point energy. A member may never have been made. Each ion has the lowest form that any start reached. Other isomers weren't searched for, and may lie lower. The check that follows covers only the members that are marked as within it. On 16 measured thresholds of dissociative ionisation (of halomethanes, three hydrides and three carbonyls), ωB97M-V is off by a mean of 0.25 eV (2.1%), which passes the limit of 3% that was set beforehand, as do its trends."], "members": [{"member": "e⁻ + BCl2(OPh) → BCl2⁺ + OPh + 2 e⁻", "note": "In the reference determinant of B2GP-PLYP-D3(BJ), OPh is a mixture of spins (⟨S²⟩ is 0.97, against 0.75 for a pure doublet), which makes B2GP-PLYP-D3(BJ) less sure.", "ωB97M-V": 12.2, "PBE0-D3(BJ)": 12.18, "r²SCAN-D4": 12.06, "B2GP-PLYP-D3(BJ)": 12.39, "CCSD(T)": 12.34}, {"member": "e⁻ + AlCl2(OPh) → AlCl2⁺ + OPh + 2 e⁻", "note": "In the reference determinant of B2GP-PLYP-D3(BJ), OPh is a mixture of spins (⟨S²⟩ is 0.97, against 0.75 for a pure doublet), which makes B2GP-PLYP-D3(BJ) less sure.", "ωB97M-V": 11.87, "PBE0-D3(BJ)": 11.81, "r²SCAN-D4": 11.8, "B2GP-PLYP-D3(BJ)": 12.11, "CCSD(T)": 12.04}, {"member": "e⁻ + GaCl2(OPh) → GaCl2⁺ + OPh + 2 e⁻", "note": "In the reference determinant of B2GP-PLYP-D3(BJ), OPh is a mixture of spins (⟨S²⟩ is 0.97, against 0.75 for a pure doublet), which makes B2GP-PLYP-D3(BJ) less sure.", "ωB97M-V": 11.0, "PBE0-D3(BJ)": 10.93, "r²SCAN-D4": 10.98, "B2GP-PLYP-D3(BJ)": 11.28}, {"member": "e⁻ + InCl2(OPh) → InCl2⁺ + OPh + 2 e⁻", "note": "In the reference determinant of B2GP-PLYP-D3(BJ), OPh is a mixture of spins (⟨S²⟩ is 0.97, against 0.75 for a pure doublet), which makes B2GP-PLYP-D3(BJ) less sure.", "ωB97M-V": 10.3, "PBE0-D3(BJ)": 10.2, "r²SCAN-D4": 10.26, "B2GP-PLYP-D3(BJ)": 10.55}], "agreement": {"margin": 0.05, "all methods": {"on_each_member's_sign": {"agree": 4, "disagree": 0}, "on_each_pair's_order": {"agree": 6, "disagree": 0}}, "PBE0-D3(BJ) against ωB97M-V": {"on_each_member's_sign": {"agree": 4, "disagree": 0}, "on_each_pair's_order": {"agree": 6, "disagree": 0}, "mean_difference": -0.0625, "mean_absolute_difference_as_percent_of_the_mean_size": 0.6, "mean_absolute_difference_in_changes_between_members_as_percent_of_their_mean_size": 3.8}, "r²SCAN-D4 against ωB97M-V": {"on_each_member's_sign": {"agree": 4, "disagree": 0}, "on_each_pair's_order": {"agree": 6, "disagree": 0}, "mean_difference": -0.0675, "mean_absolute_difference_as_percent_of_the_mean_size": 0.6, "mean_absolute_difference_in_changes_between_members_as_percent_of_their_mean_size": 5.9}, "B2GP-PLYP-D3(BJ) against ωB97M-V": {"on_each_member's_sign": {"agree": 4, "disagree": 0}, "on_each_pair's_order": {"agree": 6, "disagree": 0}, "mean_difference": 0.24, "mean_absolute_difference_as_percent_of_the_mean_size": 2.1, "mean_absolute_difference_in_changes_between_members_as_percent_of_their_mean_size": 4.3}, "CCSD(T) against ωB97M-V": {"on_each_member's_sign": {"agree": 2, "disagree": 0}, "on_each_pair's_order": {"agree": 1, "disagree": 0}, "mean_difference": 0.155, "mean_absolute_difference_as_percent_of_the_mean_size": 1.3, "mean_absolute_difference_in_changes_between_members_as_percent_of_their_mean_size": 9.1}}}, {"quantity": "the threshold at 0 K of dissociative attachment, with the electron on what remains, in eV", "methods_and_checks": ["A threshold is the least energy that an electron has to bring for the parts at rest, with no barrier or resonance calculated, and a negative one means that the step gives out energy. Single points in PySCF, in a triple-zeta basis with diffuse functions (quadruple zeta for CCSD(T)), on ωB97X-D3(BJ) structures, with a shared spin–orbit shift and, unless the value is vertical, zero-point energy. A member may never have been made. Each ion has the lowest form that any start reached. Other isomers weren't searched for, and may lie lower. Thresholds of attachment aren't checked against measurements."], "members": [{"member": "e⁻ + BCl2(OPh) → BCl2⁻ + OPh", "note": "In the reference determinant of B2GP-PLYP-D3(BJ), OPh is a mixture of spins (⟨S²⟩ is 0.97, against 0.75 for a pure doublet), which makes B2GP-PLYP-D3(BJ) less sure.", "ωB97M-V": 3.57, "PBE0-D3(BJ)": 3.57, "r²SCAN-D4": 3.49, "B2GP-PLYP-D3(BJ)": 3.86, "CCSD(T)": 3.57}, {"member": "e⁻ + AlCl2(OPh) → AlCl2⁻ + OPh", "note": "In the reference determinant of B2GP-PLYP-D3(BJ), OPh is a mixture of spins (⟨S²⟩ is 0.97, against 0.75 for a pure doublet), which makes B2GP-PLYP-D3(BJ) less sure.", "ωB97M-V": 1.71, "PBE0-D3(BJ)": 1.64, "r²SCAN-D4": 1.75, "B2GP-PLYP-D3(BJ)": 2.05, "CCSD(T)": 1.87}, {"member": "e⁻ + GaCl2(OPh) → GaCl2⁻ + OPh", "note": "In the reference determinant of B2GP-PLYP-D3(BJ), OPh is a mixture of spins (⟨S²⟩ is 0.97, against 0.75 for a pure doublet), which makes B2GP-PLYP-D3(BJ) less sure.", "ωB97M-V": -0.24, "PBE0-D3(BJ)": -0.23, "r²SCAN-D4": -0.23, "B2GP-PLYP-D3(BJ)": 0.14}, {"member": "e⁻ + InCl2(OPh) → InCl2⁻ + OPh", "note": "In the reference determinant of B2GP-PLYP-D3(BJ), OPh is a mixture of spins (⟨S²⟩ is 0.97, against 0.75 for a pure doublet), which makes B2GP-PLYP-D3(BJ) less sure.", "ωB97M-V": -1.09, "PBE0-D3(BJ)": -1.15, "r²SCAN-D4": -1.18, "B2GP-PLYP-D3(BJ)": -0.93}], "agreement": {"margin": 0.05, "all methods": {"on_each_member's_sign": {"agree": 3, "disagree": 1}, "on_each_pair's_order": {"agree": 6, "disagree": 0}}, "PBE0-D3(BJ) against ωB97M-V": {"on_each_member's_sign": {"agree": 4, "disagree": 0}, "on_each_pair's_order": {"agree": 6, "disagree": 0}, "mean_difference": -0.03, "mean_absolute_difference_as_percent_of_the_mean_size": 2.1, "mean_absolute_difference_in_changes_between_members_as_percent_of_their_mean_size": 1.9}, "r²SCAN-D4 against ωB97M-V": {"on_each_member's_sign": {"agree": 4, "disagree": 0}, "on_each_pair's_order": {"agree": 6, "disagree": 0}, "mean_difference": -0.03, "mean_absolute_difference_as_percent_of_the_mean_size": 3.3, "mean_absolute_difference_in_changes_between_members_as_percent_of_their_mean_size": 3.0}, "B2GP-PLYP-D3(BJ) against ωB97M-V": {"on_each_member's_sign": {"agree": 3, "disagree": 1}, "on_each_pair's_order": {"agree": 6, "disagree": 0}, "mean_difference": 0.292, "mean_absolute_difference_as_percent_of_the_mean_size": 17.7, "mean_absolute_difference_in_changes_between_members_as_percent_of_their_mean_size": 4.5}, "CCSD(T) against ωB97M-V": {"on_each_member's_sign": {"agree": 2, "disagree": 0}, "on_each_pair's_order": {"agree": 1, "disagree": 0}, "mean_difference": 0.08, "mean_absolute_difference_as_percent_of_the_mean_size": 3.0, "mean_absolute_difference_in_changes_between_members_as_percent_of_their_mean_size": 8.6}}}]}